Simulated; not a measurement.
{"formula": "AgMg2GeTe4", "space_group": "I-42m", "property": "Bader charges", "method": {"name": "r²SCAN+rVV10, with Bader's analysis of the density", "program": "our DFT code", "known_error": "In our tests on over 100 crystals, our DFT code's and VASP's mean charges of an element differed by 0.01 e in the median, and by about 0.3 e at most, in perchlorates, where our DFT code's match a calculation with all the electrons."}, "notes": ["A Bader charge is not an oxidation state: in a salt it's usually smaller, and in an alloy it also counts how the atoms share the space.", "Our own script averages the atoms' charges, and gives any maximum of the density on a bond between two like atoms of a non-metal or metalloid to those atoms.", "Electrons between the atoms, as in an electride, count as an atom's unless the density has a maximum there.", "The values leave out spin–orbit coupling."], "structure": {"cell": {"a": 6.487, "c": 12.469}, "sites": [["Ag", "2a", 0, 0, 0], ["Mg", "4d", 0, 0.5, 0.25], ["Ge", "2b", 0, 0, 0.5], ["Te", "8i", 0.2482, 0.2482, 0.3765]], "relaxed_in": "r²SCAN+rVV10", "starting_structure": "a calculated one from the Alexandria database"}, "values": {"mean_charges_e": {"Ag": 0.14, "Mg": 1.6, "Ge": 0.47, "Te": -0.95}, "mean_basin_volumes_Å3": {"Ag": 25.6, "Mg": 7.7, "Ge": 23.4, "Te": 49.5}}, "ground_state": {"method": "r²SCAN+rVV10", "program": "our DFT code", "energy_above_hull_meV_per_atom": 96, "magnetic_order": "none"}, "run_times": {"this_property": ["Our DFT code, r²SCAN+rVV10 single point with Bader charges (8 atoms, 392 k-points): 39 s on 4 vCPUs (AMD EPYC)."]}}